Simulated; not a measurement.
{"formula": "TaOs3Be8", "space_group": "P3m1", "property": "Mössbauer parameters", "of": {"nucleus": "189Os"}, "method": {"name": "r²SCAN", "program": "dft", "known_error": "These runs use's own PAW data, which differ from the ground state's."}, "notes": ["The parameters are for atoms at rest. Velocities are for the γ ray of 36.2 keV. The coupling is eQVzz, for the ground level's tabulated quadrupole moment Q of +860 mb (Stone, IAEA, INDC(NDS)-0833, 2021). A site's number counts its element's sites in the structure's order.", "The isomer shift is against a source of ¹⁸⁹Ir, from the density at the nucleus by a straight line that is fitted to the measured shifts of 5 sites. So few sites, none of them in an alloy, make the known error itself unsure, and three of them are complex ions, which we calculated in salts of our own choice. We haven't compared this nucleus's calculated couplings with measured ones.", "Spin–orbit coupling is left out, which can move the gradients at and beside Ta and Os. In our tests it moved some heavy elements' by next to nothing, and Bi's in Bi₂Se₃ by over half."], "values": {"sites": {"Os1": {"isomer_shift_mm_per_s": -0.12, "quadrupole_coupling_mm_per_s": -4.15, "Vzz_1e21_V_per_m2": -5.83, "asymmetry": 0, "Vzz_axis": "along c (towards a neighbouring Ta)"}, "Os2": {"isomer_shift_mm_per_s": 0.23, "quadrupole_coupling_mm_per_s": -7.27, "Vzz_1e21_V_per_m2": -10.2, "asymmetry": 0, "Vzz_axis": "along c"}, "Os3": {"isomer_shift_mm_per_s": -0.33, "quadrupole_coupling_mm_per_s": 3.93, "Vzz_1e21_V_per_m2": 5.52, "asymmetry": 0, "Vzz_axis": "along c (towards a neighbouring Os)"}}, "mean_isomer_shift_mm_per_s": -0.07}, "structure": {"cell": {"a": 4.382, "c": 7.175}, "sites": [["Ta", "1a", 0, 0, 0], ["Os", "1a", 0, 0, 0.3689], ["Os", "1b", "1/3", "2/3", 0.4973], ["Os", "1b", "1/3", "2/3", 0.8839], ["Be", "1c", "2/3", "1/3", 0.4403], ["Be", "1c", "2/3", "1/3", 0.9323], ["Be", "3d", 0.4962, 0.5038, 0.1988], ["Be", "3d", 0.8348, 0.1652, 0.6783]], "relaxed_in": "r²SCAN", "starting_structure": "a calculated one from the Alexandria database"}, "ground_state": {"method": "r²SCAN", "program": "dft", "energy_above_hull_meV_per_atom": 0, "magnetic_order": "none"}, "notes_on_the_results": {"notes": ["By Löwdin's projections in the DFT code, Os1's d orbitals hold 6.81 electrons, and dxy + dx²−y² − (dxz + dyz)/2 − dz² is −0.08, with z along the axis of Vzz; Os2's d orbitals hold 6.85 electrons, and dxy + dx²−y² − (dxz + dyz)/2 − dz² is −0.18, with z along the axis of Vzz; Os3's d orbitals hold 6.80 electrons, and dxy + dx²−y² − (dxz + dyz)/2 − dz² is +0.03, with z along the axis of Vzz. These counts move charge from anions to cations, so they compare only between sites with like neighbours, and to about 0.03 electron. A positive imbalance makes Vzz more positive, but uneven p orbitals, which aren't counted, often outweigh it."]}, "run_times": {"this_property": ["r²SCAN single point with electric field gradients (12 atoms, 1,944 k-points): 77 s on 4 vCPUs (Intel Xeon).", "r²SCAN single point with electric field gradients on a coarser k-mesh as a check (12 atoms, 847 k-points): 20 s on 4 vCPUs (Intel Xeon).", "r²SCAN single point (12 atoms, 847 k-points): 35 s on 4 vCPUs (Intel Xeon).", "Together these used 8.8 vCPU-minutes."]}}